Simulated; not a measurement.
{"formula": "CaMg2VF8", "space_group": "Cmmm", "property": "phonon spectrum", "method": {"name": "harmonic phonons by finite displacements in r²SCAN+U", "program": "The DFT code for the forces and phonopy 4.13 for the interpolation, with our own scripts for the force constants and sums", "known_error": "In our tests of r²SCAN on magnetic insulators, mostly with a U, the highest optical frequency at Γ, without any longitudinal shift, was typically 1% from the measured one and at worst 35% (17 crystals), and the entropy, which lacks the spins' part, up to 22% too low (4)."}, "notes": ["The force constants are from frozen waves at 6 distinct wavevectors, on a superlattice that is at least 9 Å across.", "The LO–TO splitting is from Born charges and ε∞ found by perturbation theory with PBEsol+U, on the crystal as relaxed in PBEsol+U, with a U of 2.4 eV on V, so the longitudinal modes and the highest frequency are less sure than the rest.", "The optical frequencies at Γ are without the shift of the longitudinal modes.", "The sums over the modes are given whether or not the crystal survives to each temperature, and leave out anharmonicity, thermal expansion and the spins' part.", "An instability between the calculated wavevectors could be missed, as could a weak one to a uniform strain.", "The Debye temperature is that of a Debye spectrum with the same mean frequency, and can lie far from the usual one, which rests on the sound waves.", "The dispersion's lines are in the reciprocal axes of the conventional cell, and run from Γ up to the wave that doubles the primitive cell. A point with * is interpolated, which is least sure for the lowest branches, and can make a real mode imaginary. At ζ = 0 the longitudinal modes have their shift for that direction. On a superlattice under 10 Å across, a low mode with * can be off by half or more, as one was in our test of HfVGe. Here the interpolation may well make the lowest modes too soft.", "Wavevectors q are in the reciprocal axes of the conventional cell.", "The remaining notes are on the crystal's structure and ground state.", "In our tests on five chlorides and bromides, the gap in r²SCAN with a U was up to 1.5 eV too narrow. We have tested no fluoride, whose gap may be several eV too narrow.", "r²SCAN+U can choose the wrong magnetic order, or give one to a crystal that really has none."], "caution": "Some of these results are doubtful; see the notes after them.", "values": {"has_imaginary_modes": false, "highest_frequency_cm-1": 612, "optical_frequencies_at_gamma_cm-1": [55, 117, 145, 153, 172, 185, 186, 206, 206, 218, 233, 240, 258, 272, 284, 315, 319, 326, 338, 344, 352, 368, 371, 388, 391, 397, 400, 434, 472, 481, 481, 484, 503], "highest_longitudinal_frequency_at_gamma_cm-1": 612, "frequencies_at_zone_boundary_cm-1": {"q = (0, 0, 1/2)": [73, 78, 95, 108, 110, 115, 151, 157, 172, 181, 200, 217, 228, 248, 255, 262, 263, 269, 306, 313, 335, 338, 352, 370, 374, 378, 379, 382, 406, 406, 472, 482, 482, 488, 531, 532], "q = (1, 0, 1/2)": [82, 92, 130, 133, 134, 135, 138, 139, 159, 177, 190, 198, 201, 207, 229, 231, 283, 297, 345, 348, 351, 352, 368, 370, 375, 376, 382, 388, 394, 405, 467, 471, 474, 479, 483, 500], "q = (1, 0, 0)": [84, 87, 88, 92, 99, 120, 138, 159, 161, 163, 195, 204, 208, 242, 247, 251, 255, 283, 324, 328, 334, 337, 353, 363, 374, 379, 389, 411, 416, 445, 461, 468, 475, 479, 484, 498], "q = (1/2, 1/2, 0)": [92, 110, 119, 124, 136, 137, 155, 173, 177, 187, 192, 196, 203, 230, 239, 247, 261, 279, 301, 320, 323, 334, 347, 356, 360, 382, 398, 401, 418, 428, 432, 432, 472, 486, 543, 570], "q = (1/2, 1/2, 1/2)": [108, 110, 118, 121, 130, 131, 145, 160, 187, 216, 216, 228, 236, 243, 248, 250, 254, 264, 276, 298, 309, 327, 342, 351, 371, 372, 373, 395, 426, 441, 449, 450, 501, 504, 516, 531]}, "dispersion_cm-1": {"(ζ, 0, 0)": {"ζ = 0": [0, 0, 0, 55, 133, 145, 153, 172, 185, 186, 206, 206, 218, 240, 258, 263, 272, 284, 315, 319, 326, 338, 344, 352, 368, 371, 388, 391, 400, 400, 434, 472, 481, 481, 503, 612], "ζ = 1/2*": [68, 94, 105, 134, 138, 142, 155, 160, 165, 180, 190, 194, 195, 223, 236, 241, 244, 300, 320, 322, 349, 356, 358, 360, 374, 377, 382, 396, 404, 419, 428, 437, 480, 486, 522, 582], "ζ = 1": [84, 87, 88, 92, 99, 120, 138, 159, 161, 163, 195, 204, 208, 242, 247, 251, 255, 283, 324, 328, 334, 337, 353, 363, 374, 379, 389, 411, 416, 445, 461, 468, 475, 479, 484, 498]}, "(0, ζ, 0)": {"ζ = 0": [0, 0, 0, 55, 117, 145, 163, 172, 185, 186, 206, 218, 226, 233, 240, 258, 272, 284, 315, 319, 326, 339, 344, 352, 368, 371, 388, 397, 400, 434, 472, 481, 481, 484, 503, 550], "ζ = 1/2*": [35, 63, 88, 101, 124, 132, 152, 169, 173, 193, 218, 220, 227, 233, 243, 245, 278, 278, 286, 316, 324, 327, 329, 351, 372, 373, 388, 405, 422, 441, 462, 474, 474, 483, 500, 537], "ζ = 1": [84, 87, 88, 92, 99, 120, 138, 159, 161, 163, 195, 204, 208, 242, 247, 251, 255, 283, 324, 328, 334, 337, 353, 363, 374, 379, 389, 411, 416, 445, 461, 468, 475, 479, 484, 498]}, "(0, 0, ζ)": {"ζ = 0": [0, 0, 0, 55, 117, 145, 153, 172, 185, 186, 206, 206, 218, 233, 240, 258, 272, 285, 315, 320, 326, 338, 344, 368, 371, 379, 391, 397, 400, 434, 472, 480, 481, 484, 503, 545], "ζ = 1/4*": [36, 54, 74, 92, 118, 118, 151, 156, 177, 201, 201, 214, 225, 247, 247, 250, 255, 301, 304, 308, 331, 333, 364, 366, 369, 377, 387, 389, 403, 418, 472, 476, 483, 497, 509, 542], "ζ = 1/2": [73, 78, 95, 108, 110, 115, 151, 157, 172, 181, 200, 217, 228, 248, 255, 262, 263, 269, 306, 313, 335, 338, 352, 370, 374, 378, 379, 382, 406, 406, 472, 482, 482, 488, 531, 532]}}, "density_of_states": {"bin_width_cm-1": 40, "percent_of_modes": [0, 2, 8, 11, 10, 9, 8, 7, 11, 12, 7, 7, 6, 3, 1, 0]}, "mean_frequency_cm-1": 292, "mean_frequency_by_element_cm-1": {"Ca": 252, "Mg": 331, "V": 263, "F": 291}, "debye_temperature_of_the_mean_frequency_K": 561, "widest_gap_cm-1": 0, "zero_point_energy_meV_per_atom": 54.3, "vibrational_free_energy_meV_per_atom": {"50 K": 54, "100 K": 53, "200 K": 43, "298 K": 24, "600 K": -70, "1000 K": -253}, "vibrational_entropy_J_per_K_mol_atoms": {"50 K": 1.1, "100 K": 5.0, "200 K": 14.1, "298 K": 21.7, "600 K": 37.5, "1000 K": 49.8}, "isochoric_heat_capacity_J_per_K_mol_atoms": {"50 K": 2.9, "100 K": 8.9, "200 K": 17.2, "298 K": 20.8, "600 K": 23.8, "1000 K": 24.5}, "isochoric_specific_heat_at_298_K_J_per_g_K": 0.855, "mean_on_site_force_constant_N_per_m": {"Ca": 188, "Mg": 178, "V": 256, "F": 114}, "rms_displacement_along_one_axis_at_298_K_Å": null, "rms_displacement_along_one_axis_at_0_K_Å": null, "rms_displacement_by_axis_at_298_K_Å": null}, "structure": {"cell": {"a": 6.82, "b": 6.876, "c": 6.368}, "sites": [["Ca", "2a", 0, 0, 0], ["Mg", "4l", 0, 0.5, 0.2561], ["V", "2d", 0, 0, 0.5], ["F", "4i", 0, 0.322, 0], ["F", "4j", 0, 0.3083, 0.5], ["F", "8o", 0.2123, 0, 0.2656]], "relaxed_in": "r²SCAN+U (U = 1 eV on V)", "starting_structure": "a calculated one from the Alexandria database"}, "ground_state": {"method": "r²SCAN+U", "program": "dft", "energy_above_hull_meV_per_atom": 43, "magnetic_order": "ferromagnetic", "kind_of_order_is_decided_in_this_method": false}, "notes_on_the_results": {"notes": ["No mode is imaginary at the wavevectors that were calculated. Between them the interpolation dips to 4i cm⁻¹ in a few modes, which is probably its own error.", "The zone's boundary is listed only where a wave doubles the cell. The softest mode there has 57% of its kinetic energy on F, 31% on V and 13% on Mg, and moves the atoms mostly along b.", "The spectrum has no gap wider than 6 cm⁻¹.", "The displacements are unsettled and may be far off, and the sums at 50 to 200 K are less sure than the rest, since they rest on the longest waves, which the interpolation makes too soft.", "The forces are those of its calculated ferromagnetic order at 0 K.", "The remaining notes are on the crystal's structure and ground state.", "The magnetic order is undecided, since the lowest states are too close to rank with confidence.", "The gap depends on the order: in r²SCAN+U and on the same k-points, another state, with opposed spins and no net moment, has a gap that is 0.12 eV wider."]}, "run_times": {"this_property": ["r²SCAN+U single point (12 atoms, 128 k-points, spin-polarised): 19 s on 4 vCPUs (AMD EPYC).", "r²SCAN+U single point, 54 runs (spin-polarised): from 10 s (12 atoms, 128 k-points) to 33 s (24 atoms, 64 k-points) on 16 vCPUs (AMD EPYC), summing to 20 min.", "PBEsol+U single point, 2 runs (12 atoms, spin-polarised): 9 s (72 k-points) and 18 s (256 k-points) on 4 vCPUs (AMD EPYC).", "PBEsol+U relaxation (12 atoms, 72 k-points, spin-polarised, 5 steps): 14 s on 4 vCPUs (AMD EPYC).", "PBEsol+U single point with band energies (12 atoms, 256 k-points, bands at 91 k-points, spin-polarised): 17 s on 16 vCPUs (AMD EPYC).", "PBEsol+U single point with band energies (12 atoms, 256 k-points, bands at 16 k-points, spin-polarised): 21 s on 4 vCPUs (AMD EPYC).", "PBEsol+U DFPT permittivity and Born charges with their ground state (12 atoms, 96 k-points, further k-points of its own for the field's response, spin-polarised): 22 s on 16 vCPUs (AMD EPYC).", "phonopy, phonon spectrum and thermal properties from given force constants (12 atoms): 4 s on 4 vCPUs (AMD EPYC).", "phonopy, phonon density of states from given force constants (12 atoms): 3 s on 4 vCPUs (AMD EPYC).", "phonopy, phonon dispersion from given force constants (12 atoms): 2 s on 4 vCPUs (AMD EPYC).", "Together these used 5.7 vCPU-hours."]}}